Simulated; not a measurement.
{"formula": "MnPtZnGa", "space_group": "I-4m2", "property": "magnetic moments under pressure", "method": {"name": "r²SCAN, from cells of slightly less and more volume with the shape and atoms relaxed, at 0 K", "program": "dft", "known_error": "In our tests of r²SCAN on three strongly magnetic metals, the net moment's fall with pressure was within 12% of the measured one in two of them, but three times too small in YFe₂, and in 29 crystals whose d ln m/d ln V was 1 or more, another meta-GGA found no magnetic order in half, and typically differed by a factor of two in the rest."}, "notes": ["The values leave out spin–orbit coupling.", "The remaining notes are on the crystal's structure and ground state.", "r²SCAN can give a metal moments that are too large, or that the real one lacks, and can choose the wrong order."], "caution": "The crystal's structure or ground state is in some doubt; see the notes after the results.", "structure": {"cell": {"a": 3.977, "c": 7.259}, "sites": [["Mn", "2a", 0, 0, 0], ["Pt", "2b", 0, 0, 0.5], ["Zn", "2c", 0, 0.5, 0.25], ["Ga", "2d", 0, 0.5, 0.75]], "relaxed_in": "r²SCAN", "starting_structure": "a calculated one from the Open Quantum Materials Database"}, "values": {"log_moment_slope_with_log_volume": 0.52, "hydrostatic_bulk_modulus_GPa": 143}, "ground_state": {"method": "r²SCAN", "program": "dft", "energy_above_hull_meV_per_atom": 54, "magnetic_order": "antiferromagnetic"}, "notes_on_the_results": {"notes": ["With 2% less and more volume (steps of 0.02 in ln V), and the shape and atoms relaxed, in the same magnetic order, the pressure changes by +3.01 and −2.71 GPa, which is a bulk modulus of 143 GPa. Each 1% of volume changes a by 0.27% and c by 0.47%.", "The integral of the spin density's size, which is 1.09 μB per atom, changes by −1.05% when squeezed and by +1.03% when stretched, so d ln m/d ln V is 0.52.", "The remaining notes are on the crystal's structure and ground state.", "The crystal's relaxation began in space group F-43m with 4 atoms in the primitive cell, and didn't keep that symmetry.", "Against the structure on which the magnetic orders were first compared, the lowest one's relaxation strains the crystal by up to 16.9%."]}, "run_times": {"this_property": ["r²SCAN relaxation in a fixed cell, 7 runs (8 atoms, 810 k-points, spin-polarised, 1 step): 7 to 17 s each on 16 vCPUs, summing to 80 s."]}}